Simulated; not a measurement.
{"formula": "HoVO4", "space_group": "I4_1/amd", "property": "the elastic constants, and the bulk, shear and Young's moduli", "method": {"name": "small strains, starting from the crystal as relaxed in PBE+D3", "program": "our DFT code", "run_in": "PBE+D3", "as_run": ["Our DFT code strained the relaxed crystal, in PBE+D3."], "in_general": "The cell is strained slightly along each independent direction, its atoms are relaxed, and the elastic constants are read from the stresses, in the ground state's own method and magnetic order. The moduli are Hill's means for a dense polycrystal at 0 K. They say how a perfect crystal gives at first, and nothing of when it yields or breaks. Our DFT code, VASP or ABINIT gives the forces and stresses, and our own scripts fit the constants to them. Outside our DFT code they also relax the atoms, and they correct VASP's stress for its cutoff.", "caveats": ["Our PAW files hold the 4f electrons of Ho in the core, as those of a trivalent ion, so its 4f moments and levels are left out unless a method treats that shell by name."]}, "notes": ["Our DFT code strained the relaxed crystal, in PBE+D3."], "caution": "Some of these results are doubtful; see the notes after them.", "values": {"bulk_modulus_in_GPa": 139, "shear_modulus_in_GPa": 52, "Young's_modulus_in_GPa": 139}, "structure": {"origin_choice": 2, "cell": {"a": 7.111, "c": 6.265}, "sites": [["Ho", "4a", 0, 0.75, 0.125], ["V", "4b", 0, 0.25, 0.375], ["O", "16h", 0, 0.0646, 0.2002]], "relaxed_in": "PBE+D3", "starting_structure": "a measured one from the Crystallography Open Database"}, "notes_on_the_results": {"notes": ["Elastic constants in GPa (atoms relaxed under strains of about 1%, x along a and y in the plane of a and b): C₁₁ = 255, C₁₂ = 50.4, C₁₃ = 86.9, C₃₃ = 310, C₄₄ = 46.3, C₆₆ = 18.1.", "A polycrystal, by Hill's mean: bulk modulus 139 GPa, shear modulus 52.0 GPa, Young's modulus 139 GPa, Poisson's ratio 0.33. The crystal is so anisotropic that the mean is only a rough guide, since Reuss's and Voigt's bounds put the shear modulus between 42.1 and 61.9 GPa."]}, "run_times": {"this_calculation": ["Our DFT code, PBE+D3 relaxation in a fixed cell for the elastic constants, 4 runs (12 atoms, 5×5×5 k-mesh): from 18 s (4 steps) to 35 s (6 steps) on 4 vCPUs (AMD EPYC), summing to 1.8 min."]}}